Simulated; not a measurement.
{"formula": "BaTa2V2O11", "space_group": "R-3m", "property": "band gap", "method": {"name": "HSE06, without phonons or spin–orbit coupling, but for the values that name the coupling", "program": "dft"}, "notes": ["The change that spin–orbit coupling makes to the gap is from HSE06 made self-consistent with it.", "Coordinates of k are in the reciprocal axes of the conventional cell."], "structure": {"cell": {"a": 5.552, "c": 28.278}, "sites": [["Ba", "3a", 0, 0, 0], ["Ta", "6c", 0, 0, 0.1307], ["V", "6c", 0, 0, 0.3984], ["O", "6c", 0, 0, 0.3404], ["O", "9d", 0.5, 0, 0.5], ["O", "18h", 0.1614, 0.8386, 0.0832]], "relaxed_in": "r²SCAN", "starting_structure": "a calculated one, made by putting other elements into a structure from the Materials Project or the Crystallography Open Database and relaxing it with the learned potential PET-OMat"}, "values": {"band_gap_eV": 4.11, "gap_type": "direct", "valence_top_at": "Γ", "conduction_bottom_at": "Γ", "least_direct_gap_eV": 4.11, "band_gap_with_spin_orbit_eV": 4.01, "least_direct_gap_with_spin_orbit_eV": 4.01}, "measured": ["Measured: band gap 2.36 eV (powder, UV-vis diffuse reflectance)."], "ground_state": {"method": "r²SCAN", "program": "dft", "energy_above_hull_meV_per_atom": 0, "band_gap_eV": 3.07, "band_gap_with_spin_orbit_eV": 2.97, "magnetic_order": "none"}, "notes_on_the_results": {"notes": ["The valence bands are as high at the zone-boundary point k = (0, 0, 1.5), to within 0.01 eV."], "on_the_method": {"known_error": "In our tests on 35 oxides of early transition metals to which it gave over 4 eV, HSE06's gap was always wider than the measured one, mostly an edge of absorption, by 1.0 eV on average."}}, "run_times": {"this_property": ["HSE06 single point with band energies, 2 runs (16 atoms, 25 k-points): 19 s (bands at 3 k-points) and 22 s (bands at 1 k-point) on 16 vCPUs (AMD EPYC).", "HSE06+SOC single point with band energies (16 atoms, 25 k-points, bands at 1 k-point): 2.4 min on 16 vCPUs (AMD EPYC).", "Together these used 49 vCPU-minutes."]}}